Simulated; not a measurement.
{"formula": "Y8As3Se5", "space_group": "R-3m", "property": "optical response and colour of a metal", "method": {"name": "r²SCAN", "program": "dft", "known_error": "In our tests on 21 metals, its reflectance near 633 nm missed the measured one by 4 percentage points in the median, but by 19 to 28 in copper, TiN and AuAl₂, and in an earlier test by 38 in VN."}, "notes": ["The spectrum is that of independent particles, without local fields or spin–orbit coupling. The free electrons' damping isn't calculated, but taken as 0.1 eV. The transitions between bands are smeared by 0.1 eV, and their lifetimes, which would smooth peaks and dips, are left out.", "A reflectance is a flat surface's at normal incidence, and the colour is that of its mirror reflection in daylight. They and ε are means over polarisations. The film is free-standing and has that mean ε, and the sunlight is AM1.5G. The sphere is far smaller than the wavelength, and a value for a range is a mean over photon energy. The dip is the lowest clear local minimum from 390 to 750 nm, and its place is only rough.", "The lowest plasmon is taken as the first energy at which ε₁ rises through zero with an ε₂ under 2, or under 5 if that zero is sharp. The strongest peak of energy loss can lie far higher."], "values": {"unscreened_plasma_energy_of_free_electrons_eV": 4.27, "least_unscreened_plasma_energy_over_polarisations_eV": 4.07, "polarisation_of_plasmon_and_onset": "none, as they are those of the mean ε", "lowest_plasmon_eV": 1.93, "interband_onset_eV": null, "width_of_clear_window_above_plasmon_eV": 0.0, "reflectance_percent": {"450 nm": 20, "550 nm": 10, "633 nm": 12, "650 nm": 22}, "permittivity_at_633_nm": {"ε1": 0.3, "ε2": 1.2}, "dip_in_reflectance": {"wavelength_nm": 600, "reflectance_percent": 5}, "interband_ε2": {"0.5 eV": 23, "0.75 eV": 10, "1 eV": 3.6, "1.25 eV": 1.8, "1.5 eV": 1.2, "2 eV": 0.99, "3 eV": 3.9, "5 eV": 8.0}, "colour_CIELAB": {"L*": 39, "a*": 4, "b*": -21, "C*": 22}, "sunlight_absorbed_by_an_opaque_piece_percent": 47, "daylight_through_a_10_nm_film_percent": 83, "width_of_hyperbolic_range_eV": 0.0, "absorption_of_a_small_sphere_in_water_um2_per_um3": {"400 to 700 nm": 13, "700 to 1350 nm": 30}, "mean_interband_ε2_from_800_to_2500_nm": 6.8}, "structure": {"cell": {"a": 8.18, "c": 20.102}, "sites": [["Y", "6c", 0, 0, 0.2456], ["Y", "18h", 0.1633, 0.8367, 0.0868], ["As", "9d", 0.5, 0, 0.5], ["Se", "3a", 0, 0, 0], ["Se", "3b", 0, 0, 0.5], ["Se", "9e", 0.5, 0, 0]], "relaxed_in": "r²SCAN", "starting_structure": "a guess, made by putting other elements into another crystal's structure, and relaxing or resizing it with learned potentials"}, "ground_state": {"method": "r²SCAN", "program": "dft", "energy_above_hull_meV_per_atom": 0, "magnetic_order": "none"}, "notes_on_the_results": {"notes": ["The free electrons' plasma energy is 4.27 eV (4.4 across c and 4.1 along c). With the transitions between bands, the lowest plasmon lies at 1.93 eV, where the mean ε₁ rises through zero and ε₂, with the free electrons' part, is 1.3. By axis, the lowest plasmons are: 1.93 eV across c and 1.92 eV along c.", "Up to 8 eV, the mean ε₂ of the transitions between bands has a local peak of 8.4 at 5.9 eV. It is already over 1 at 0.3 eV, the lowest energy that is looked at, so no onset is given. But it falls under 1 higher up. Counting only energies below 5 eV, it stays there longest from 1.97 eV, and that stretch ends at 2.17 eV. It is over 1 at the plasmon, so no clear window, in which it would stay under 1, opens there.", "Between 0.5 and 5 eV, a small sphere of it in water absorbs with its most prominent peak at 1.64 eV, where its cross-section for each volume is 120 μm² per μm³ and ε is −3.5 + 1.3i. The sphere's plasmon needs ε₁ near −3.5 and a small ε₂.", "From 6.55 eV to 7.04 eV, ε₁ is negative for one polarisation and positive for another. But to count as hyperbolic it has to be larger in size than ε₂ in both, and no such range is 0.05 eV wide. Within that stretch it comes nearest at 6.67 eV, where ε is −0.58 + 8.0i across c and 0.55 + 7.5i along c."]}, "run_times": {"this_property": ["r²SCAN single point with independent-particle optics (16 atoms, 196 k-points, 256 bands, k·p interpolation between the k-points): 3.5 min on 4 vCPUs (AMD EPYC)."]}}